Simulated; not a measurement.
{"formula": "AgCu2GaTe4", "space_group": "I-42m", "property": "Bader charges", "method": {"name": "r²SCAN+rVV10, with Bader's analysis of the density", "program": "our DFT code", "known_error": "In our tests on over 100 crystals, our DFT code's and VASP's mean charges of an element differed by 0.01 e in the median, and by about 0.3 e at most, in perchlorates, where our DFT code's match a calculation with all the electrons."}, "notes": ["A Bader charge is not an oxidation state: in a salt it's usually smaller, and in an alloy it also counts how the atoms share the space.", "Our own script averages the atoms' charges, and gives any maximum of the density on a bond between two like atoms of a non-metal or metalloid to those atoms.", "Electrons between the atoms, as in an electride, count as an atom's unless the density has a maximum there.", "The values leave out spin–orbit coupling."], "structure": {"cell": {"a": 6.068, "c": 11.768}, "sites": [["Ag", "2a", 0, 0, 0], ["Cu", "4d", 0, 0.5, 0.25], ["Ga", "2b", 0, 0, 0.5], ["Te", "8i", 0.2434, 0.2434, 0.365]], "relaxed_in": "r²SCAN+rVV10", "starting_structure": "a calculated one from the Alexandria database"}, "values": {"mean_charges_e": {"Ag": 0.11, "Cu": 0.22, "Ga": 0.64, "Te": -0.3}, "mean_basin_volumes_Å3": {"Ag": 23.8, "Cu": 16.6, "Ga": 18.2, "Te": 35.4}}, "ground_state": {"method": "r²SCAN+rVV10", "program": "our DFT code", "energy_above_hull_meV_per_atom": 36, "magnetic_order": "none"}, "run_times": {"this_property": ["Our DFT code, r²SCAN+rVV10 single point with Bader charges (8 atoms, 432 k-points): 50 s on 4 vCPUs (AMD EPYC)."]}}